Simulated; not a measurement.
{"formula": "PbMgCdO4", "space_group": "Imma", "property": "orbital make-up of the electronic states", "method": {"name": "r²SCAN, with Löwdin's projections of the states", "program": "our DFT code", "known_error": "In our tests on 61 crystals, our DFT code and VASP agreed within 0.05 eV on a centre and 1 point on a share nine times in ten, but another choice of orbitals often changes a share by 10 to 60% of itself, and typically moves a centre by 0.1 eV, or by 0.3 for an early metal's d and 0.7 for a metal's p."}, "notes": ["Our DFT code projects the states on free atoms' orbitals, made orthogonal by Löwdin's method, and our own script averages over energy, so counts and shares are approximate.", "A shell's centre is the mean energy of the middle 80% of its filled states, over all its element's atoms, and its marks are the means around their 10% and 90% points. Its count includes its share of the bonds, so a formally empty shell has one too.", "What a shell has below the lowest energy that is counted, as in the 2s bands of N, O and F, is left out, so its count can be short.", "In our tests against measurement (in arXiv:1505.05245 and arXiv:2007.11150), r²SCAN put the d states of Zn and Cd 1.6 to 3.2 eV too high.", "Energies are from the valence-band top, and states are counted down to −12 eV, or −17 for Pb 6s and Cd 4d. A shell may have gaps between its marks, so its centre is a mean and needn't be a level. Weight in a distant band can pull a mark far out, and the centre too.", "The shares of the highest filled and the lowest empty state are means over any states that are degenerate with them. Those within 0.3 eV can differ, since a flatter band nearby can outweigh that state.", "These states are calculated without spin–orbit coupling, which would split Pb 6p.", "The remaining notes are on the crystal's structure and ground state.", "The gap of an oxide of Zn, Cd, In or tetravalent Sn in r²SCAN is often half the real one."], "caution": "Some of these results are doubtful; see the notes after them.", "structure": {"cell": {"a": 6.329, "b": 6.625, "c": 8.975}, "sites": [["Pb", "4a", 0, 0, 0], ["Mg", "4c", 0.25, 0.25, 0.25], ["Cd", "4e", 0, 0.25, 0.6416], ["O", "8h", 0, 0.0352, 0.2362], ["O", "8i", 0.2309, 0.25, 0.0129]], "relaxed_in": "r²SCAN", "starting_structure": "a calculated one from the Alexandria database"}, "values": {"filled_shells": {"Pb 6s": {"electrons_per_atom": 0.9, "centre_eV": -6.58, "lower_mark_eV": -7.1, "upper_mark_eV": -5.1}, "Pb 6p": {"electrons_per_atom": 0.9, "centre_eV": -2.97, "lower_mark_eV": -4.7, "upper_mark_eV": -1.7}, "Cd 4d": {"electrons_per_atom": 9.9, "centre_eV": -6.04, "lower_mark_eV": -6.4, "upper_mark_eV": -4.3}, "O 2p": {"electrons_per_atom": 5.1, "centre_eV": -1.66, "lower_mark_eV": -4.5, "upper_mark_eV": -0.3}}, "shares_within_0.3_eV_of_the_valence_band_top_percent": {"O 2p": 93, "Cd 4d": 4, "the rest": 3}, "shares_within_0.3_eV_of_the_conduction_band_bottom_percent": {"O 2p": 33, "Pb 6s": 19, "the rest": 48}, "shares_of_the_highest_filled_state_percent": {"O 2p": 95, "Cd 4d": 1, "the rest": 4}, "shares_of_the_lowest_empty_state_percent": {"O 2p": 28, "Pb 6s": 19, "the rest": 53}}, "ground_state": {"method": "r²SCAN", "program": "our DFT code", "energy_above_hull_meV_per_atom": 2, "magnetic_order": "none"}, "notes_on_the_results": {"notes": ["The rest of the states lies in shells that aren't named, such as most elements' outer s, or in no orbital, as between the atoms. At the conduction-band bottom it is so large that the named shells are a poor description. Most metals' empty p shells aren't projected on, so their neighbours' counts and shares take in part of that weight."]}, "run_times": {"this_property": ["Our DFT code, r²SCAN single point with density of states (14 atoms, 5×5×5 k-mesh, 11×11×11 k-mesh for the density of states): 34 s on 16 vCPUs (Intel Xeon)."]}}